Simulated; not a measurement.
{"formula": "Mg4PdPt15", "space_group": "P4/mmm", "property": "relaxed structure and formation energy", "method": {"name": "r²SCAN", "program": "our DFT code", "known_error": "On alloys and other crystals with few anions or none in our tests, it missed measured formation enthalpies by 0.05 eV per atom and volumes by 1.5% on average. Its competing phases and elements may have used any of our builds. Put on one zero, their energies agreed within 0.13 meV per atom in nine of ten, but about one magnetic run in fifty ended in another state."}, "notes": ["A learned potential took the relaxation's first steps, and DFT finished it. No distortion of lower symmetry was looked for, except any that an order of spins or orbitals brings, so the crystal may be unstable against one.", "The values with spin–orbit coupling rest on a further run, with no atom moved. All the others leave it out. In our tests on six compounds, our DFT code and VASP differed by 0.01 eV per atom on average in the coupling's effect on the formation energy.", "The hull is built from a list of measured and predicted phases of these elements, in the same method. Most of those were relaxed by a learned potential and then loosely by DFT, which in a few left the potential's cell as it was.", "In our tests the cohesive energies of 22 transition metals missed by 0.4 eV per atom on average, and a compound carries its elements' errors in proportion.", "The states at the Fermi level are averaged over about 0.1 eV.", "A label such as Mg1 counts that element's sites, in the structure's order.", "The formation energy is relative to hcp Mg, fcc Pd (ferromagnetic in r²SCAN, unlike the real metal; the moments lower that metal by about 10 meV per Pd atom) and fcc Pt.", "Our list of phases has no other structure of this formula, so none was compared."], "structure": {"cell": {"a": 3.921, "c": 19.705}, "sites": [["Mg", "2g", 0, 0, 0.2006], ["Mg", "2g", 0, 0, 0.4003], ["Pd", "1a", 0, 0, 0], ["Pt", "1c", 0.5, 0.5, 0], ["Pt", "2e", 0, 0.5, 0.5], ["Pt", "2h", 0.5, 0.5, 0.2003], ["Pt", "2h", 0.5, 0.5, 0.3998], ["Pt", "4i", 0, 0.5, 0.101], ["Pt", "4i", 0, 0.5, 0.3002]], "relaxed_in": "r²SCAN", "before_relaxation": {"source": "a calculated one from the Alexandria database", "space_group": "P4/mmm", "cell": {"a": 3.94, "c": 20.011}, "sites": [["Mg", "2g", 0, 0, 0.2008], ["Mg", "2g", 0, 0, 0.4005], ["Pd", "1a", 0, 0, 0], ["Pt", "1c", 0.5, 0.5, 0], ["Pt", "2e", 0, 0.5, 0.5], ["Pt", "2h", 0.5, 0.5, 0.2007], ["Pt", "2h", 0.5, 0.5, 0.4], ["Pt", "4i", 0, 0.5, 0.1012], ["Pt", "4i", 0, 0.5, 0.3004]]}}, "values": {"formation_energy_eV_per_atom": -0.517, "energy_above_hull_meV_per_atom": 0, "cohesive_energy_eV_per_atom": 5.32, "band_gap_eV": 0.0, "states_at_fermi_level_per_eV_per_atom": 0.84, "unenhanced_sommerfeld_coefficient_mJ_per_K2_per_mol_of_atoms": 1.97, "density_g_per_cm3": 17.16, "volume_Å3_per_atom": 15.15, "magnetic_order": "none", "formation_energy_with_spin_orbit_eV_per_atom": -0.492, "band_gap_with_spin_orbit_eV": 0.0, "states_at_fermi_level_with_spin_orbit_per_eV_per_atom": 0.86, "dimensions_of_bonding": 3, "is_polar": false, "nearest_neighbours_Å": {"Mg–Pt": 2.77, "Pd–Pt": 2.77, "Pt–Pt": 2.77}, "neighbours": {"Mg1 and Mg2": "12 Pt at 2.77 to 2.78 Å [cuboctahedron]", "Pd": "12 Pt (4 at 2.77 and 8 at 2.79 Å) [cuboctahedron]", "Pt1": "4 Pd at 2.77 Å and 8 Pt at 2.79 Å [cuboctahedron]", "Pt2, Pt3, Pt4 and Pt6": "8 Pt at 2.77 to 2.78 Å and 4 Mg at 2.77 to 2.78 Å [cuboctahedron]", "Pt5": "8 Pt (6 at 2.77 and 2 at 2.79 Å), 2 Mg at 2.77 Å and 2 Pd at 2.79 Å [cuboctahedron]"}, "shortest_distances_of_other_pairs_Å": {"Mg–Mg": 3.92, "Pd–Pd": 3.92, "Mg–Pd": 3.95}, "lowest_mixture_of_other_formulas": [{"formula": "Mg3PdPt12", "space_group": "P4/mmm", "share_of_atoms": 0.8, "formation_energy_eV_per_atom": -0.49, "structure_is_from": "Alexandria"}, {"formula": "MgPt3", "space_group": "Pm-3m", "share_of_atoms": 0.2, "formation_energy_eV_per_atom": -0.625, "structure_is_from": "the Materials Project"}], "energy_above_that_mixture_meV_per_atom": 0}, "notes_on_the_results": {"notes": ["The relaxed crystal is itself among the listed phases, one from Alexandria.", "No lower state came from starting with parallel or opposed spins."]}, "run_times": {"relaxation_and_ground_state": ["The learned potential PET-MAD, first guess at the structure, which DFT may not use (20 atoms): 13 s on 4 vCPUs (AMD EPYC).", "Our DFT code, r²SCAN single point, 18 runs (20 atoms): from 15 s (32 k-points, spin-polarised) to 47 s (100 k-points, spin-polarised, light settings) on 4 vCPUs, summing to 8.8 min.", "Our DFT code, r²SCAN single point, 6 runs (20 atoms): from 23 s to 37 s (both of those: 100 k-points, spin-polarised, light settings) on 16 vCPUs, summing to 3.0 min.", "Our DFT code, r²SCAN relaxation (20 atoms, 128 k-points, 4 steps): 13 s on 16 vCPUs (AMD EPYC).", "Our DFT code, r²SCAN single point with band energies (20 atoms, 144 k-points, bands at 96 k-points): 24 s on 16 vCPUs (Intel Xeon).", "Our DFT code, r²SCAN single point with density of states (20 atoms, 98 k-points, 784-point k-mesh for the density of states): 14 s on 16 vCPUs (AMD EPYC).", "Our DFT code, r²SCAN+SOC single point with density of states (20 atoms, 98 k-points, 784-point k-mesh for the density of states): 63 s on 16 vCPUs (AMD EPYC).", "Together these used 1.9 vCPU-hours."]}}